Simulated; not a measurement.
{"formula": "Nb14WRh", "space_group": "Cmmm", "property": "orbital make-up of the electronic states", "method": {"name": "r²SCAN, with Löwdin's projections of the states", "program": "our DFT code", "known_error": "In our tests on 61 crystals, our DFT code and VASP agreed within 0.05 eV on a centre and 1 point on a share nine times in ten, but another choice of orbitals often changes a share by 10 to 60% of itself, and typically moves a centre by 0.1 eV, or by 0.3 for an early metal's d and 0.7 for a metal's p."}, "notes": ["Our DFT code projects the states on free atoms' orbitals, made orthogonal by Löwdin's method, and our own script averages over energy, so counts and shares are approximate.", "A shell's centre is the mean energy of the middle 80% of its filled states, over all its element's atoms, and its marks are the means around their 10% and 90% points. Its count includes its share of the bonds, so a formally empty shell has one too.", "Energies are from the Fermi level, and states are counted down to −12 eV, or −17 for Nb 4d and W 5d. A shell may have gaps between its marks, so its centre is a mean and needn't be a level. Weight in a distant band can pull a mark far out, and the centre too.", "Densities of states are of both spins, and are converged to about 5%, except beside narrow peaks and in dips. Those at the Fermi level are averaged over about 0.1 eV, so beside a steep edge they take in its tail.", "The rest of the states lies in shells that aren't named, such as most elements' outer s, or in no orbital, as between the atoms. Most metals' empty p shells aren't projected on, so their neighbours' counts and shares take in part of that weight.", "These states are calculated without spin–orbit coupling, which would split W 5d."], "values": {"filled_shells": {"Nb 4d": {"electrons_per_atom": 4.2, "centre_eV": -1.78, "lower_mark_eV": -3.6, "upper_mark_eV": -0.4}, "W 5d": {"electrons_per_atom": 5.0, "centre_eV": -1.98, "lower_mark_eV": -3.7, "upper_mark_eV": -0.5}, "Rh 4d": {"electrons_per_atom": 8.1, "centre_eV": -3.21, "lower_mark_eV": -4.1, "upper_mark_eV": -1.4}}, "states_at_the_fermi_level_per_eV_per_atom": 0.95, "mean_states_per_eV_per_atom_in_ranges_from_the_fermi_level": {"−1.5 to 0 eV": 1.33, "−0.3 to 0 eV": 1.24, "0 to 0.3 eV": 0.83, "0 to 1.5 eV": 0.67}, "shares_at_the_fermi_level_percent": {"Nb 4d": 80, "W 5d": 3, "Rh 4d": 2, "the rest": 14}, "states_at_the_fermi_level_per_eV_per_atom_of_its_element": {"Nb 4d": 0.87, "W 5d": 0.49, "Rh 4d": 0.34}}, "structure": {"cell": {"a": 6.525, "b": 9.355, "c": 9.19}, "sites": [["Nb", "2a", 0, 0, 0], ["Nb", "2b", 0.5, 0, 0], ["Nb", "4e", 0.25, 0.25, 0], ["Nb", "4f", 0.25, 0.25, 0.5], ["Nb", "8n", 0, 0.2501, 0.2527], ["Nb", "8o", 0.2523, 0, 0.2575], ["W", "2c", 0.5, 0, 0.5], ["Rh", "2d", 0, 0, 0.5]], "relaxed_in": "r²SCAN", "starting_structure": "a calculated one from the Alexandria database"}, "ground_state": {"method": "r²SCAN", "program": "our DFT code", "energy_above_hull_meV_per_atom": 13, "magnetic_order": "none"}, "notes_on_the_results": {"notes": ["Within 1.5 eV of the Fermi level the density of states, per eV and atom and averaged over about 0.1 eV, is highest (1.61) at −0.40 eV. It stays above half of that from −2.03 to +0.18 eV, which reaches beyond those 1.5 eV. Within 1.5 eV of the Fermi level it is lowest (0.51) at +1.45 eV."]}, "run_times": {"this_property": ["Our DFT code, r²SCAN single point with density of states (16 atoms, 196 k-points, 1,008-point k-mesh for the density of states): 49 s on 16 vCPUs (Intel Xeon)."]}}